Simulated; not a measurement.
{"formula": "HfSnSe3", "space_group": "P2_1/m", "property": "band gap", "method": {"name": "HSE06, without phonons or spin–orbit coupling, but for the values that name the coupling", "program": "dft", "known_error": "In our tests on 27 semiconductors to which it gave under 1 eV, HSE06 missed the measured gap by 0.2 eV on average."}, "notes": ["HSE06's band edges were sought on its k-mesh, at points where the ground state's bands lie at or near their edges, and where its own levels pointed to a narrower gap. So a place that symmetry doesn't fix is usually taken from those bands, and is only rough.", "The change that spin–orbit coupling makes to the gap is from HSE06 made self-consistent with it.", "Coordinates of k are in the reciprocal axes of the conventional cell."], "caution": "The crystal's structure or ground state is in some doubt; see the notes after the results.", "values": {"band_gap_eV": 0.35, "gap_type": "indirect", "valence_top_at": "zone-boundary point k = (0.5, 0, 0)", "conduction_bottom_at": "near k = (0.19, 0, −0.1)", "least_direct_gap_eV": 0.55, "least_direct_gap_at": "zone-boundary point k = (0.5, 0, 0)", "band_gap_with_spin_orbit_eV": 0.34, "least_direct_gap_with_spin_orbit_eV": 0.55}, "structure": {"cell": {"a": 7.398, "b": 3.824, "c": 9.493, "beta": 92.27}, "sites": [["Hf", "2e", 0.0688, 0.25, 0.1846], ["Sn", "2e", 0.4495, 0.25, 0.8005], ["Se", "2e", 0.0857, 0.25, 0.6723], ["Se", "2e", 0.3713, 0.25, 0.3446], ["Se", "2e", 0.7909, 0.25, 0.9845]], "relaxed_in": "r²SCAN+rVV10", "starting_structure": "a calculated one from the Alexandria database"}, "ground_state": {"method": "r²SCAN+rVV10", "program": "dft", "energy_above_hull_meV_per_atom": 81, "band_gap_eV": 0.15, "band_gap_with_spin_orbit_eV": 0.15, "magnetic_order": "none"}, "notes_on_the_results": {"notes": ["At their nearest, the two edges' k-points lie 0.28 Å⁻¹ apart.", "The remaining notes are on the crystal's structure and ground state.", "Another structure of this formula, one built by analogy with a form of HfSnS₃, in space group Pnma, lies 80 meV per atom below the crystal."]}, "run_times": {"this_property": ["HSE06 single point with band energies, 3 runs (10 atoms): from 27 s (18 k-points, bands at 3 k-points) to 70 s (72 k-points, bands at 7 k-points) on 16 vCPUs, summing to 2.2 min.", "HSE06+SOC single point with band energies (10 atoms, 18 k-points, bands at 3 k-points): 2.1 min on 32 vCPUs (Intel Xeon).", "Together these used 1.7 vCPU-hours."]}}